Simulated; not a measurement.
{"formula": "ScTa2Co9", "space_group": "R-3m", "property": "magnetic ground state among collinear orders", "method": {"name": "r²SCAN", "program": "dft", "known_error": "On metals of V to Ni other than oxides and halides in our tests, it told rightly whether a magnet has a net moment or is an antiferromagnet in 82 of 96, made strong magnets' net moments 14% too large on average, and gave moments to 13 of 22 that have no magnetic order. Its competing phases and elements may have used any of our builds. Put on one zero, their energies agreed within 0.13 meV per atom in nine of ten, but about one magnetic run in fifty ended in another state."}, "notes": ["The moments are spins alone, and a site's is that within a sphere whose radius is about 0.4 of its atom's shortest bond.", "A label such as Co1 counts that element's sites, in the structure's order.", "The values with spin–orbit coupling rest on a further run, with no atom moved and the spins started along c. All the others leave it out.", "Moments that are too large can reverse the polarisation's sign, as they do in iron.", "r²SCAN puts the magnetic metals Cr, Fe and Co too low in energy beside many of their compounds, so one that has been made can seem unstable, most of all where that element is among its competing phases.", "In our tests r²SCAN made most magnetic metals' net moments too large, a few by over half. A weak moment can be several times too large, and even a large one may not be real."], "caution": "Some of these results are doubtful; see the notes after them.", "structure": {"cell": {"a": 4.751, "c": 23.532}, "sites": [["Sc", "3a", 0, 0, 0], ["Ta", "6c", 0, 0, 0.1432], ["Co", "3b", 0, 0, 0.5], ["Co", "6c", 0, 0, 0.3336], ["Co", "18h", 0.1656, 0.8344, 0.2489]], "relaxed_in": "r²SCAN", "starting_structure": "a calculated one from the Alexandria database"}, "values": {"magnetic_order": "ferromagnetic", "kind_of_order_is_decided_in_this_method": true, "net_moment_μB_per_formula_unit": 13.92, "magnetisation_T": 1.06, "site_moments_μB": {"Sc": -0.32, "Co1": 1.69, "Co2": 1.83, "Co3": 1.7}, "spin_polarisation_at_fermi_level_percent": -39, "with_spin_orbit": {"sizes_of_spin_moments_μB": {"Sc": 0.33, "Co": {"from": 1.68, "to": 1.83}}, "net_spin_moment_μB_per_formula_unit": 13.73}, "without_it_on_the_same_k_points": {"sizes_of_spin_moments_μB": {"Sc": 0.33, "Co": {"from": 1.68, "to": 1.83}}, "net_spin_moment_μB_per_formula_unit": 13.73}, "list_of_orders": [{"order": "parallel spins", "energy_meV_per_magnetic_atom": 0}, {"order": "spins opposed in half of the Co1–Co3 pairs at 2.38 Å, half of the Co2–Co3 pairs at 2.41 Å and all of the Co1–Co2 pairs at 3.92 Å", "energy_meV_per_magnetic_atom": 76}, {"order": "spins opposed in none of the Co1–Co3 pairs at 2.38 Å, half of the Co2–Co3 pairs at 2.41 Å and none of the Co1–Co2 pairs at 3.92 Å", "energy_meV_per_magnetic_atom": 77}]}, "ground_state": {"method": "r²SCAN", "program": "dft", "energy_above_hull_meV_per_atom": 49}, "notes_on_the_results": {"notes": ["By their coarse meshes of k-points, the list's energies can be several meV off.", "The polarisation is averaged over about 0.1 eV, and is negative since it favours the minority spin.", "The opposed moments on Sc are too small to count in the order's name, and over 0.5 μB they would make it ferrimagnetic.", "This is the lowest state found from 15 collinear starts. The list's distances and energies, per Co, are from rougher runs with fewer k-points, on the structure relaxed from parallel spins. With the two compared states relaxed and with the full k-points, the best other state lies 62 meV per Co higher. The list leaves out further states, from +83 up."]}}